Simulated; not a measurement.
{"formula": "C6H12CoN8O8", "space_group": "P-1", "property": "magnetic ground state among collinear orders", "method": {"name": "r²SCAN+rVV10", "program": "dft", "known_error": "On insulators without a U in our tests, it told rightly whether a magnet has a net moment or is an antiferromagnet in 124 of 135, missed measured ordered moments by 0.4 μB on average, and gave an order to 9 of 22 that really have none. Its competing phases and elements may have used any of our builds. Put on one zero, their energies agreed within 0.13 meV per atom in nine of ten, but about one magnetic run in fifty ended in another state."}, "notes": ["The moments are spins alone, and a site's is that within a sphere whose radius is about 0.4 of its atom's shortest bond.", "A label such as N1 counts that element's sites, in the structure's order.", "Without a U, the gap in r²SCAN+rVV10 of a compound with moments on an open d shell can be several times too narrow."], "caution": "Some of these results are doubtful; see the notes after them.", "values": {"magnetic_order": "antiferromagnetic", "kind_of_order_is_decided_in_this_method": false, "net_moment_μB_per_formula_unit": 0.0, "site_moments_μB": {"Co": [2.59, -2.59], "N1": [0.04, -0.04]}, "list_of_orders": [{"order": "the ground state's order (spins opposed in all of the Co–Co pairs at 6.60 Å, all at 7.00 Å and all at 8.26 Å)", "energy_meV_per_magnetic_atom": -1.2}, {"order": "spins opposed in all of the Co–Co pairs at 6.60 Å, all at 7.00 Å and none at 8.26 Å", "energy_meV_per_magnetic_atom": -1.1}, {"order": "spins opposed in none of the Co–Co pairs at 6.60 Å, all at 7.00 Å and none at 8.26 Å", "energy_meV_per_magnetic_atom": -0.7}, {"order": "spins opposed in none of the Co–Co pairs at 6.60 Å, all at 7.00 Å and all at 8.26 Å", "energy_meV_per_magnetic_atom": -0.6}, {"order": "parallel spins", "energy_meV_per_magnetic_atom": 0}]}, "structure": {"cell": {"a": 6.598, "b": 7.004, "c": 8.261, "alpha": 108.37, "beta": 89.71, "gamma": 106.28}, "sites": [["Co", "1a", 0, 0, 0], ["C", "2i", 0.128, 0.6764, 0.11], ["C", "2i", 0.1291, 0.4805, 0.1137], ["C", "2i", 0.13, 0.1963, 0.403], ["O", "2i", 0.3028, 0.5833, 0.5344], ["O", "2i", 0.3206, 0.0825, 0.997], ["O", "2i", 0.3865, 0.5402, 0.7735], ["O", "2i", 0.4424, 0.0219, 0.6878], ["N", "2i", 0.0008, 0.3041, 0.0039], ["N", "2i", 0.0475, 0.1176, 0.2641], ["N", "2i", 0.2146, 0.2602, 0.561], ["N", "2i", 0.3045, 0.4704, 0.6246], ["H", "2i", 0.234, 0.8184, 0.1985], ["H", "2i", 0.2339, 0.4662, 0.2067], ["H", "2i", 0.3585, 0.0873, 0.6378], ["H", "2i", 0.3775, 0.0628, 0.8826], ["H", "2i", 0.3882, 0.8707, 0.6288], ["H", "2i", 0.4216, 0.1989, 0.082]], "relaxed_in": "r²SCAN+rVV10", "starting_structure": "a measured one from the Crystallography Open Database"}, "ground_state": {"method": "r²SCAN+rVV10", "program": "dft", "energy_above_hull_meV_per_atom": 386}, "notes_on_the_results": {"notes": ["By their coarse meshes of k-points, the list's energies can be several meV off.", "Its volume ends 6% smaller than in the measured structure from which it began. The calculation leaves out thermal and zero-point expansion.", "Spins are opposed in all of the Co–Co pairs at 6.60 Å and in all at 7.00 Å. The spins form alternating (1 −1 1) layers, 4.9 Å apart. With its spins parallel, the net moment is 3.00 μB per formula unit, which counts the spin outside the spheres too.", "This is the lowest state found from nine collinear starts. The list's distances and energies, per Co, are from rougher runs with fewer k-points, on the structure relaxed from parallel spins. With the full k-points, and relaxed only where that promised a gain, this state lies 1.1 meV per Co below parallel spins. Relaxing this order promised next to no gain, so its structure is the one to which the parallel start relaxed. The list leaves out further states, from −0.5 up.", "Other spin states of Co were relaxed from the one that is given, of a net 3 μB per Co, with any net moment held. They kept its symmetry, so another distortion could lower them. The state of 1 μB lies 30 meV per Co lower. So the state of 3 μB, to which every other result here belongs, isn't the lowest. Holding a net 5 μB per Co in place of 3 costs 2.7 eV with no atom moved, so that wasn't relaxed."]}}